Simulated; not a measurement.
{"formula": "MnSb2", "space_group": "Pnnm", "property": "electric field gradients and quadrupole couplings", "method": {"name": "r²SCAN", "program": "dft", "known_error": "In our tests on 74 crystals, none a known magnet or with a U, 83 quadrupole couplings lay typically 10% from the measured ones, but small ones can be far off, and in four salts with nearly degenerate d orbitals Fe's Mössbauer splittings were mostly 1.6 to 3 times too large."}, "notes": ["The gradients are for atoms at rest. Vzz is the tensor's principal value of largest size. A coupling is the size of eQVzz/h, for the isotope's tabulated quadrupole moment Q (Stone, IAEA, INDC(NDS)-0833, 2021).", "Spin–orbit coupling is left out, which can move the gradients at and beside Sb. In our tests it moved some heavy elements' by next to nothing, and Bi's in Bi₂Se₃ by over half.", "The remaining notes are on the crystal's structure and ground state.", "r²SCAN can give a metal moments that are too large, or that the real one lacks, and can choose the wrong order.", "r²SCAN's large moments on Mn made several metals' volumes over 5% too large in our tests."], "caution": "Some of these results are doubtful; see the notes after them.", "structure": {"cell": {"a": 5.67, "b": 6.761, "c": 3.805}, "sites": [["Mn", "2a", 0, 0, 0], ["Sb", "4g", 0.1945, 0.3669, 0]], "relaxed_in": "r²SCAN", "starting_structure": "a calculated one, made by putting other elements into a structure from the Materials Project or the Crystallography Open Database and relaxing it with the learned potential PET-OMat"}, "values": {"sites": {"Mn": {"Vzz_1e21_V_per_m2": 2.29, "asymmetry": 0.85, "isotope": "55Mn", "quadrupole_coupling_size_MHz": 18.3, "highest_NQR_line_MHz": 4.96}, "Sb": {"Vzz_1e21_V_per_m2": 16.4, "asymmetry": 0.92, "Vzz_axis": "towards a neighbouring Sb", "isotope": "121Sb", "quadrupole_coupling_size_MHz": 215, "highest_NQR_line_MHz": 57.7}}}, "ground_state": {"method": "r²SCAN", "program": "dft", "energy_above_hull_meV_per_atom": 48, "magnetic_order": "antiferromagnetic"}, "notes_on_the_results": {"notes": ["By Löwdin's projections, Sb's p orbital along the axis of Vzz holds 1.03 electrons, and the two across it 1.26 each on average. These counts move charge from anions to cations, so they compare only between sites with like neighbours, and to about 0.03 electron. In our tests such counts followed large changes of a gradient, but not always those of about 10%.", "At Mn, a coarser mesh of k-points may change the gradient by up to a quarter, or by 0.04 × 10²¹ V/m² where it is small.", "The gradients are those of the magnetic state, whose order, uneven filling of the orbitals or slight distortion can give a site a gradient or an asymmetry that the structure's symmetry forbids. Where it makes a site's atoms differ, the largest is given. Vzz runs from −1.32 to +2.29 at Mn. An NQR line leaves out the hyperfine field of that order, which would split it.", "Where the asymmetry is near 1, Vzz's sign and axis say little.", "The remaining notes are on the crystal's structure and ground state.", "The crystal's relaxation moved far from the starting structure.", "Another structure of this formula, one built by analogy in space group Pnnm too, with much the same sites, lies 13 meV per atom below the crystal.", "A non-collinear magnetic order, of which none was calculated, is likely to be lower."]}, "run_times": {"this_property": ["r²SCAN single point with electric field gradients, 2 runs (12 atoms, spin-polarised): 26 s (294 k-points) and 59 s (648 k-points) on 16 vCPUs (AMD EPYC).", "r²SCAN single point (12 atoms, 324 k-points, spin-polarised): 51 s on 16 vCPUs (AMD EPYC).", "Together these used 36 vCPU-minutes."]}}